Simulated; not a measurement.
{"formula": "Sr2AgSn3", "space_group": "Fmmm", "property": "electric field gradients and quadrupole couplings", "method": {"name": "r²SCAN", "program": "dft", "known_error": "In our tests on 74 crystals, 83 quadrupole couplings of various elements lay typically 10% from the measured ones, and within 25% four times in five, though small ones can be far off."}, "notes": ["The gradients are for atoms at rest. Vzz is the tensor's principal value of largest size. A coupling is the size of eQVzz/h, for the isotope's tabulated quadrupole moment Q (Stone, IAEA, INDC(NDS)-0833, 2021). A site's number counts its element's sites in the structure's order.", "Spin–orbit coupling is left out, which can move the gradients at and beside Sn. In our tests it moved some heavy elements' by next to nothing, and Bi's in Bi₂Se₃ by over half."], "caution": "Some of these results are doubtful; see the notes after them.", "structure": {"cell": {"a": 9.52, "b": 9.502, "c": 16.444}, "sites": [["Sr", "8f", 0.25, 0.25, 0.25], ["Sr", "8g", 0.2452, 0, 0], ["Ag", "8i", 0, 0, 0.3329], ["Sn", "8i", 0, 0, 0.1699], ["Sn", "16m", 0, 0.2429, 0.4151]], "relaxed_in": "r²SCAN", "starting_structure": "a guess, made by putting other elements into a known structure and scaling its cell"}, "values": {"sites": {"Sr1": {"Vzz_1e21_V_per_m2": 0.7, "asymmetry": 0.04, "Vzz_axis": "along a", "isotope": "87Sr", "quadrupole_coupling_size_MHz": 5.15, "highest_NQR_line_MHz": 0.858}, "Sr2": {"Vzz_1e21_V_per_m2": 0.9, "asymmetry": 0.89, "Vzz_axis": "along a", "isotope": "87Sr", "quadrupole_coupling_size_MHz": 6.64, "highest_NQR_line_MHz": 1.03}, "Ag": {"Vzz_1e21_V_per_m2": 8.86, "asymmetry": 0.02}, "Sn1": {"Vzz_1e21_V_per_m2": 11.9, "asymmetry": 0.95}, "Sn2": {"Vzz_1e21_V_per_m2": 9.93, "asymmetry": 0.56}}}, "ground_state": {"method": "r²SCAN", "program": "dft", "energy_above_hull_meV_per_atom": 12, "magnetic_order": "none"}, "notes_on_the_results": {"notes": ["At Sr1, a coarser mesh of k-points changes the gradient by 9%.", "At Ag, Sn1 and Sn2, a coarser mesh of k-points may change the gradient by up to a quarter, or by 0.04 × 10²¹ V/m² where it is small.", "Where the asymmetry is near 1, Vzz's sign and axis say little."]}, "run_times": {"this_property": ["r²SCAN single point with electric field gradients, 2 runs (12 atoms): 18 s (243 k-points) and 23 s (512 k-points) on 16 vCPUs (Intel Xeon)."]}}